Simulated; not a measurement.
{"formula": "CoGeO3", "space_group": "R-3", "property": "altermagnetism and spin splitting", "method": {"name": "r²SCAN+U (U = 2.3 eV on Co)", "program": "dft", "known_error": "Its classing of a given order agreed with a second analysis for all 137 antiferromagnets in our tests, so it is as sure as the calculated order and structure."}, "notes": ["The remaining notes are on the crystal's structure and ground state.", "In our tests on oxides, the gap in r²SCAN with a U missed measured ones by 0.5 eV on average, and was about as often too wide as too narrow.", "r²SCAN+U can choose the wrong magnetic order, or give one to a crystal that really has none."], "values": {"is_altermagnet": false, "largest_spin_moment_within_a_sphere_μB": 2.58}, "measured": ["Measured on CoGeO3 (C2/c): ordered moment 4.39 μB (single crystal, for Co, 3 K, single-crystal neutron diffraction)."], "structure": {"cell": {"a": 4.967, "c": 13.887}, "sites": [["Co", "6c", 0, 0, 0.1382], ["Ge", "6c", 0, 0, 0.3451], ["O", "18f", 0.0161, 0.3764, 0.924]], "relaxed_in": "r²SCAN+U (U = 2.3 eV on Co)", "starting_structure": "a calculated one from the Alexandria database"}, "ground_state": {"method": "r²SCAN+U", "program": "dft", "energy_above_hull_meV_per_atom": 4, "magnetic_order": "antiferromagnetic"}, "notes_on_the_results": {"notes": ["In the calculated order, spins are parallel out to 2.97 Å, and opposed in all of the Co–Co pairs at 3.84 Å and in none at 4.97 Å. The real crystal's pattern can be another.", "It isn't an altermagnet, since a translation takes one spin's atoms to the other's, which makes the two spins' bands the same at every k-point. None of the orders that were searched is one."]}}